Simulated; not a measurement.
{"what": "the O 1s XPS line, atom by atom", "series": ["the O 1s line in this stack, by the atom's bonds and depth, with typical atoms of the commonest and the most unlike bondings", "the O 1s line of O in each bonding at an interface, from that of the amorphous SiO₂ there, by the stack"], "stack": "SiO₂ on diamond(111)", "model": "The clean cell has 294 atoms and is 10.1 × 11.0 Å in the plane. It repeats 10 Å of diamond and 10 Å of amorphous SiO₂, with no vacuum. In the plane the diamond has r²SCAN's lattice constant (a = 3.560 Å). The film is one small, fully bonded network of about 2.2 g/cm³, which stands in for the glass. Each face has 18 C–O bonds to the film. In r²SCAN the oxide's conduction band lies under the diamond's. The cell is one of 48 networks that were annealed by switching bonds under a model of springs, with four H atoms on chosen sorts of site. The learned potential PET-MAD relaxed the lowest, and r²SCAN chose among eight for a low energy, a clean gap, a small field in the channel and a usual density. The cell was aged until 47 anneals and pushes with PET-MAD proposed nothing that r²SCAN put 0.01 eV lower. r²SCAN then relaxed its atoms and its period. A real interface has many local structures, and this is only one.", "method": "XPS binding energies by ΔSCF in VASP 6.6.1, with plane waves to 420 eV and PAW potentials, in the screened hybrid HSE06, the meta-GGA r²SCAN and the GGA PBEsol, each self-consistent. A binding energy is the total energy with one core electron taken from one atom, less the ground state's, with the atoms held. The valence electrons relax about the hole. The hole is spherical and has no spin, and the other core electrons are frozen, so there are no multiplets, spin–orbit splittings, satellites or widths. The structures were relaxed beforehand in our DFT code's HSE06. The runs have the one k-point (¼, ¼, ¼). The electron leaves the cell, and the hole's periodic images are removed by this study's own solution of Komsa and Pasquarello's model, with the layers' calculated optical permittivities. That leaves a lone hole at its nearest interface, with the thick layer on each side going on for ever, and with any layer of under 8.5 Å between them as it is. No layer has free carriers. The PAW files are C, H, O and Si_GW. VASP's warning from BRMIX comes once, as a charged cell's run starts from neutral atoms' densities, and is harmless there. Where mixing didn't settle, a run went on by direct minimisation, and any error from FEXCP is that first try's.", "known_errors": "Against measurements, this study's HSE06 values (r²SCAN's at metals) were off on average by 0.32 eV (28.4%) in 55 shifts of atoms at interfaces or defects (with the right sign in 50 of the 51 of 0.3 eV or more), 0.33 eV (12.1%) in 16 shifts between layers (with the right sign in 16 of the 16 of 0.3 eV or more) and 0.42 eV (42% of a typical shift of 1 eV) in 38 lines counted from another element's or from a metal's Fermi level. Our marks are 25% with nine right signs in ten for each of the first two groups, and 0.5 eV for the third. By those, the first misses. Without GeO₂'s values, whose miss led us to change Ge's PAW file, the first group was 0.29 eV (26.6%) off, and the first misses. 49 more measured values have no calculated one. A measured peak's assignment to a bonding is itself often inferred, and some were measured on another shell, as Ga's and Ge's 3d. Of the shifts in the first two groups, O's 12 were 0.50 eV (32.1%) off. As a test of the frozen core, HSE06's shifts between gas molecules were set against all-electron ΔSCF in PySCF: O 1s was, on average over 15 shifts, 0.02 eV (1%) off. In r²SCAN, a cell of twice the area moved six shifts in three clean stacks by up to 0.04 eV (4% of a shift of 1 eV), and a 4 × 4 mesh of k-points by up to 0.01. A shift between two layers includes this model's interface dipole. Its error can only be judged from the band offsets, which have the functional's own error too.", "conventions": "A shift is positive where the binding energy is higher, and counts from a layer's mean line in the clean stack: O 1s from that of the amorphous SiO₂. A mean line is that of the layer's regular inner atoms, with their mean initial state and the mean screening of up to three of them. A shift's initial-state part is that of the core's Kohn–Sham level in the ground state, and its final-state part is the rest, which comes from how the hole is screened. Each binding energy is calculated as a difference from the same line in a gas, and put on an absolute scale by the measured O 1s at 539.9 eV in H₂O (as given in Huang, J. Chem. Theory Comput., 20, 7990, 2024). A shift uses no measured value. The valence edge of diamond is its bulk's, at the layer's middle in the clean stack, in each functional's own bands, and a crystal's includes spin–orbit coupling. Its distance from this cell's last filled level is our DFT code's, with r²SCAN's for PBEsol. A measurement from the Fermi level is higher by that level's height over the edge. An IAO charge is an atom's charge in our DFT code's intrinsic atomic orbitals, in HSE06, without the hole. Atoms keep their numbers in the clean stack. A depth counts from the plane that divides two layers, which an interface's own atoms can lie on either side of. Both interfaces are diamond(111) under SiO₂.", "mean_lines": [{"line": "O 1s", "layer": "amorphous SiO₂", "inner_atoms": 18, "of_which_a_hole_counts_in_the_mean": 3, "shift_eV": "the zero", "O 1s binding energy from the valence edge of diamond, eV": {"HSE06": 532.0, "r²SCAN": 532.63, "PBEsol": 532.8}, "standard_deviation_of_their_initial_state_shifts_in_PBEsol_eV": 0.16, "slope_of_the_layer's_initial_state_shifts_along_z_in_PBEsol_eV_per_nm": -0.17, "part of the line that is screening by the other layers, in the continuum model, eV": -0.16}], "atoms_with_a_hole": [{"atom": "O285", "place": "5.2 Å into the amorphous SiO₂ from interface 1", "bonds_angstrom": {"Si219": 1.611, "Si214": 1.616}, "bond_angles_degrees": [136], "iao_charge": -0.92, "O 1s shift, eV": {"HSE06": -0.11, "r²SCAN": -0.12, "PBEsol": -0.11}, "parts_of_PBEsol's_shift_eV": {"initial_state": -0.11, "final_state": 0.0}}, {"atom": "O245", "place": "5.1 Å into the amorphous SiO₂ from interface 2", "bonds_angstrom": {"Si227": 1.622, "Si225": 1.623}, "bond_angles_degrees": [169], "iao_charge": -0.92, "O 1s shift, eV": {"HSE06": 0.13, "r²SCAN": 0.14, "PBEsol": 0.13}, "parts_of_PBEsol's_shift_eV": {"initial_state": 0.16, "final_state": -0.03}}, {"atom": "O239", "place": "4.9 Å into the amorphous SiO₂ from interface 2", "bonds_angstrom": {"Si215": 1.603, "Si212": 1.605}, "bond_angles_degrees": [153], "iao_charge": -0.92, "O 1s shift, eV": {"HSE06": -0.03, "r²SCAN": -0.02, "PBEsol": -0.02}, "parts_of_PBEsol's_shift_eV": {"initial_state": -0.04, "final_state": 0.02}}, {"atom": "O257", "place": "0.7 Å into the amorphous SiO₂ from interface 2", "bonds_angstrom": {"C17": 1.406, "Si228": 1.61}, "bond_angles_degrees": [115], "iao_charge": -0.66, "O 1s shift, eV": {"HSE06": -1.39, "r²SCAN": -1.44, "PBEsol": -1.35}, "parts_of_PBEsol's_shift_eV": {"initial_state": -0.85, "final_state": -0.5}}], "agreement_of_the_functionals_on_those_shifts": {"margin": 0.1, "all methods": {"on_each_atom's_sign": {"agree": 3, "disagree": 0, "too_close_to_tell": 1}, "on_each_pair's_order": {"agree": 5, "disagree": 0, "too_close_to_tell": 1}}, "r²SCAN against HSE06": {"on_each_atom's_sign": {"agree": 3, "disagree": 0, "too_close_to_tell": 1}, "on_each_pair's_order": {"agree": 5, "disagree": 0, "too_close_to_tell": 1}, "mean_difference": -0.01, "mean_absolute_difference_as_percent_of_the_mean_size": 4.8, "mean_absolute_difference_in_changes_between_atoms_as_percent_of_their_mean_size": 4.3}, "PBEsol against HSE06": {"on_each_atom's_sign": {"agree": 3, "disagree": 0, "too_close_to_tell": 1}, "on_each_pair's_order": {"agree": 5, "disagree": 0, "too_close_to_tell": 1}, "mean_difference": 0.0125, "mean_absolute_difference_as_percent_of_the_mean_size": 3.0, "mean_absolute_difference_in_changes_between_atoms_as_percent_of_their_mean_size": 2.8}}, "PBEsol's initial-state shifts of all the O atoms, with no hole": [{"layer": "amorphous SiO₂", "bonded_to": "one C and one Si", "atoms": 36, "mean_eV": -0.83, "range_eV": [-1.06, -0.58]}, {"layer": "amorphous SiO₂", "bonded_to": "two Si", "atoms": 30, "mean_eV": 0.06, "range_eV": [-0.36, 0.32]}], "median minutes for one hole on 32 CPUs, with each functional starting from the last one's orbitals": {"PBEsol": 2.1, "r²SCAN": 2.3, "HSE06": 11.4}, "run_times": ["single points of the ground state in VASP, in PBEsol, then r²SCAN, then HSE06 (294 atoms): 1,251 s on 32 vCPUs (AMD EPYC).", "single points with a core hole in VASP, in PBEsol, then r²SCAN, then HSE06, 4 runs (294 atoms): 836 to 1,180 s each on 32 vCPUs (AMD EPYC)."]}